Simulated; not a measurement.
{"formula": "VOCl", "space_group": "Pmmn", "property": "relaxed structure and ground state", "method": {"name": "rVV10", "program": "VASP 6.6.1", "in_general": "The crystal is relaxed with density functional theory in VASP, a plane-wave PAW code, using rVV10, a nonlocal van der Waals functional, with spin. DFT starts from a learned potential's guess (PET-MAD or PET-OMat) where that lies near the starting structure, and from the starting structure too where the guess goes far. A few collinear magnetic orders are tried wherever a moment survives, and the relaxation keeps the starting symmetry unless such an order lowers it. All this is at 0 K, for perfectly ordered crystals, without zero-point energy, spin–orbit coupling or a Hubbard U. VASP gives the energies, forces and stresses, and our own optimiser moves the atoms and the cell, with the stress corrected for the finite cutoff.", "caveats": ["This functional's exchange is a GGA's, which makes a magnetic insulator's gap far too narrow, or closes it. In our test rev-vdW-DF2 gave NiCl₂ 1.0 eV, where HSE06 gave 4.2.", "The ground state's runs didn't search the filling of the open d or f shell, so a state of lower energy, perhaps with a gap, may have been missed."]}, "notes": ["This functional's exchange is a GGA's, which makes a magnetic insulator's gap far too narrow, or closes it. In our test rev-vdW-DF2 gave NiCl₂ 1.0 eV, where HSE06 gave 4.2."], "structure": {"origin_choice": 2, "cell": {"a": 3.33, "b": 3.747, "c": 7.866}, "sites": [["V", "2a", 0.25, 0.25, 0.121], ["O", "2b", 0.25, 0.75, 0.0507], ["Cl", "2b", 0.25, 0.75, 0.6642]], "relaxed_in": "rVV10", "starting_structure": "a measured one from the Crystallography Open Database", "before_relaxation": {"space_group": "Pmmn", "origin_choice": 2, "cell": {"a": 3.3, "b": 3.78, "c": 7.91}, "sites": [["V", "2a", 0.25, 0.25, 0.1148], ["O", "2b", 0.25, 0.75, 0.0458], ["Cl", "2b", 0.25, 0.75, 0.6721]]}}, "values": {"volume_Å3_per_atom": 16.36, "density_g_per_cm3": 3.46, "formation_energy_eV_per_atom": -1.99, "band_gap_eV": 0.0, "magnetic_order": "antiferromagnetic", "net_spin_moment_μB_per_formula_unit": 0.0, "largest_atomic_spin_moment_μB": 1.46}, "measured": ["Measured at an unlisted temperature: a = 3.300 Å, b = 3.780 Å and c = 7.910 Å (Haase and Brauer, Acta Crystallographica B 31, 2521, 1975; COD 2106692). The relaxed volume is 0.5% smaller. In the measured cell, the relaxed fractional coordinates put every atom within 0.07 Å of its measured place."], "notes_on_the_results": {"notes": ["Relaxed VOCl: space group Pmmn, 6 atoms in the primitive cell, 16.36 Å³ per atom, 3.46 g/cm³", "Neighbours: V has 4 O (2 at 1.95 and 2 at 2.14 Å) and 2 Cl at 2.37 Å [VO₄Cl₂ octahedron, angles 80 to 102°]. O has 4 V (2 at 1.95 and 2 at 2.14 Å). Cl has 2 V at 2.37 Å (89° apart). The shortest V–V distance is 3.15 Å.", "The strongest bonds, judged by their lengths, form layers, and the shortest contact between those is Cl–Cl at 3.60 Å.", "DFT ends in this structure both from the starting structure and from a learned potential's guess.", "Formation energy: −1.990 eV per atom, from bcc V (space group Im-3m), O₂ molecules and Cl₂ molecules.", "Magnetism: undecided, since the lowest states are too close to rank with confidence. One has a net moment of 2.0 μB per formula unit, and the results here are for another, which is antiferromagnetic, with no net moment. Spins are opposed in 1/4 of the V–V pairs at 3.15 Å and in half at 3.33 Å. The spins form (102) layers 2.5 Å apart, two up and two down. The pairs that O bridges at over 140° are V–O–V at 3.75 Å (147°), all parallel. The moments within atomic spheres, whose radii are about 0.4 of each atom's shortest bond and so grow with it, are V ±1.45 μB.", "This is the lowest state found from ten collinear starts. On the structure relaxed from parallel spins, rougher runs with fewer k-points give the states these energies in meV per V, by the share of V–V pairs that are opposed: parallel, 0; none at 3.14 Å, none at 3.76 Å and all at 6.42 Å, +1.3; this order (1/4 at 3.14 Å, none at 3.76 Å and 3/4 at 6.42 Å), +3.5; all at 3.14 Å, none at 3.76 Å and all at 6.42 Å, +6.9; half at 3.14 Å, all at 3.76 Å and half at 6.42 Å, +21. With each relaxed and with the full k-points, this state lies 5.1 meV per V below parallel spins. The list leaves out further states, from +8.6 up.", "This order strains the crystal by up to 0.3% and shifts atoms by up to 0.04 Å, which is averaged out in the structure above. Before that averaging, half of V has 4 O (2 at 1.96, 1 at 2.12 and 1 at 2.14 Å) and half has 4 O (2 at 1.95, 1 at 2.15 and 1 at 2.17 Å).", "Band gap (rVV10): none, so it is a metal. The density of states at the Fermi level, averaged over about 0.1 eV, is 0.69 per eV per atom."]}, "run_times": {"this_calculation": ["VASP, rVV10 single point, 11 runs (light settings): from 25 s (6 atoms, 48 k-points, spin-polarised) to 1.9 min (12 atoms, 72 k-points, spin-polarised) on 16 vCPUs, summing to 14 min.", "VASP, rVV10 single point, 3 runs (24 atoms, 32 k-points, spin-polarised, light settings): 3.9 to 4.5 min each on 32 vCPUs, summing to 13 min.", "The learned potential PET-OMat, finite-difference Hessian to precondition DFT's relaxation, 10 runs: from 9 s (6 atoms) to 12 s (24 atoms) on 4 vCPUs (AMD EPYC), summing to 1.7 min.", "VASP, rVV10 relaxation, 8 runs (spin-polarised): from 3.5 min (6 atoms, 80 k-points, 5 steps) to 28 min (12 atoms, 108 k-points, 8 steps) on 16 vCPUs, summing to 2.0 h.", "VASP, rVV10 relaxation, 2 runs (24 atoms, spin-polarised): 44 min (128 k-points, 3 steps) and 47 min (56 k-points, 8 steps) on 32 vCPUs (AMD EPYC).", "VASP, rVV10 single point with band energies (24 atoms, 128 k-points, bands at 116 k-points, spin-polarised): 34 min on 32 vCPUs (Intel Xeon).", "Together these used 109 vCPU-hours."]}}